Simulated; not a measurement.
{"formula": "PdAgZn2", "space_group": "P2/m", "property": "electric field gradients and quadrupole couplings", "method": {"name": "r²SCAN", "program": "our DFT code", "known_error": "In our tests on 74 crystals, 83 quadrupole couplings of various elements lay typically 10% from the measured ones, and within 25% four times in five, though small ones can be far off."}, "notes": ["The gradients are for atoms at rest. Vzz is the tensor's principal value of largest size. A coupling is the size of eQVzz/h, for the isotope's tabulated quadrupole moment Q (Stone, IAEA, INDC(NDS)-0833, 2021). A site's number counts its element's sites in the structure's order.", "The gradient at Pd is what is left of large parts that cancel. In our repeats of gradients over 0.3 × 10²¹ V/m² that passed our other checks, our DFT code's and VASP's sizes differed by over a quarter at 3 of 36 sites of Pd and 12 of 55 of Pt."], "caution": "Some of these results are doubtful; see the notes after them.", "structure": {"cell": {"a": 4.455, "b": 2.952, "c": 8.985, "beta": 94.55}, "sites": [["Pd", "2m", 0.2316, 0, 0.3815], ["Ag", "2m", 0.236, 0, 0.884], ["Zn", "2n", 0.2682, 0.5, 0.623], ["Zn", "2n", 0.2663, 0.5, 0.1438]], "relaxed_in": "r²SCAN", "starting_structure": "a calculated one from the Alexandria database"}, "values": {"sites": {"Pd": {"Vzz_1e21_V_per_m2": -1.99, "asymmetry": 0.86, "isotope": "105Pd", "quadrupole_coupling_size_MHz": 31.8, "highest_NQR_line_MHz": 8.6}, "Ag": {"Vzz_1e21_V_per_m2": 2.17, "asymmetry": 0.38}, "Zn1": {"Vzz_1e21_V_per_m2": -1.72, "asymmetry": 0.12, "Vzz_axis": "at 87° to its shortest bond (to Pd)", "isotope": "67Zn", "quadrupole_coupling_size_MHz": 5.07, "highest_NQR_line_MHz": 1.52}, "Zn2": {"Vzz_1e21_V_per_m2": -1.16, "asymmetry": 0.99, "isotope": "67Zn", "quadrupole_coupling_size_MHz": 3.41, "highest_NQR_line_MHz": 0.904}}}, "ground_state": {"method": "r²SCAN", "program": "our DFT code", "energy_above_hull_meV_per_atom": 36, "magnetic_order": "none"}, "notes_on_the_results": {"notes": ["At Zn2, a coarser mesh of k-points changes the gradient by 7%.", "At Pd and Ag, a coarser mesh of k-points may change the gradient by up to a quarter, or by 0.04 × 10²¹ V/m² where it is small.", "Where the asymmetry is near 1, Vzz's sign and axis say little."]}, "run_times": {"this_property": ["Our DFT code, r²SCAN single point with electric field gradients, 2 runs (8 atoms): 25 s (1,584 k-points) and 36 s (3,332 k-points) on 16 vCPUs (AMD EPYC)."]}}